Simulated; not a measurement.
{"formula": "Ba3Pb2BiO9", "space_group": "P-1", "property": "Bader charges", "method": {"name": "r²SCAN, with Bader's analysis of the density", "program": "our DFT code", "known_error": "In our tests on over 100 crystals, our DFT code's and VASP's mean charges of an element differed by 0.01 e in the median, and by about 0.3 e at most, in perchlorates, where our DFT code's match a calculation with all the electrons."}, "notes": ["A Bader charge is not an oxidation state: in a salt it's usually smaller, and in an alloy it also counts how the atoms share the space.", "Our own script averages the atoms' charges, and gives any maximum of the density on a bond between two like atoms of a non-metal or metalloid to those atoms.", "Electrons between the atoms, as in an electride, count as an atom's unless the density has a maximum there.", "The values leave out spin–orbit coupling."], "caution": "The crystal's structure or ground state is in some doubt; see the notes after the results.", "values": {"mean_charges_e": {"Ba": 1.6, "Pb": 2.03, "Bi": 2.38, "O": -1.25}, "mean_basin_volumes_Å3": {"Ba": 23.6, "Pb": 13.9, "Bi": 13.3, "O": 14.3}}, "structure": {"cell": {"a": 6.084, "b": 6.086, "c": 13.67, "alpha": 77.36, "beta": 77.33, "gamma": 89.84}, "sites": [["Ba", "2i", 0.0795, 0.5803, 0.8365], ["Ba", "2i", 0.2522, 0.7521, 0.4993], ["Ba", "2i", 0.4152, 0.9138, 0.1649], ["Pb", "1a", 0, 0, 0], ["Pb", "1e", 0.5, 0.5, 0], ["Pb", "2i", 0.3338, 0.3337, 0.3325], ["Bi", "2i", 0.1663, 0.1668, 0.6666], ["O", "2i", 0.0392, 0.5449, 0.3487], ["O", "2i", 0.0613, 0.1086, 0.8307], ["O", "2i", 0.1161, 0.0437, 0.3347], ["O", "2i", 0.211, 0.288, -0.0002], ["O", "2i", 0.2715, 0.2265, 0.5012], ["O", "2i", 0.2936, 0.7948, 0.9862], ["O", "2i", 0.3717, 0.8779, 0.6796], ["O", "2i", 0.3911, 0.4417, 0.1669], ["O", "2i", 0.4496, 0.3784, 0.6658]], "relaxed_in": "r²SCAN", "starting_structure": "a calculated one from the Materials Project"}, "ground_state": {"method": "r²SCAN", "program": "our DFT code", "energy_above_hull_meV_per_atom": 0, "magnetic_order": "none"}, "notes_on_the_results": {"notes": ["The remaining notes are on the crystal's structure and ground state.", "By the formula's charges, its Bi has a partly filled s shell, so in the real crystal those ions may split into two valences and open a gap. In our tests BaBiO₃, SrBiO₃ and BiO₂ were metals with one Bi site, but had gaps in lower forms with two."]}, "run_times": {"this_property": ["Our DFT code, r²SCAN single point with Bader charges (30 atoms, 210 k-points): 94 s on 16 vCPUs (Intel Xeon)."]}}